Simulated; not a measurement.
{"formula": "Sr2LaCu2GaO7", "space_group": "Ima2", "property": "orbital make-up of the electronic states", "method": {"name": "r²SCAN, with Löwdin's projections of the states", "program": "our DFT code", "known_error": "In our tests on 61 crystals, our DFT code and VASP agreed within 0.05 eV on a centre and 1 point on a share nine times in ten, but another choice of orbitals often changes a share by 10 to 60% of itself, and typically moves a centre by 0.1 eV, or by 0.3 for an early metal's d and 0.7 for a metal's p."}, "notes": ["Our DFT code projects the states on free atoms' orbitals, made orthogonal by Löwdin's method, and our own script averages over energy, so counts and shares are approximate.", "A shell's centre is the mean energy of the middle 80% of its filled states, over all its element's atoms, and its marks are the means around their 10% and 90% points. Its count includes its share of the bonds, so a formally empty shell has one too.", "What a shell has below the lowest energy that is counted, as in the 2s bands of N, O and F, is left out, so its count can be short.", "Energies are from the valence-band top, and states are counted down to −12 eV, or −17 for Ga 4s. A shell may have gaps between its marks, so its centre is a mean and needn't be a level. Weight in a distant band can pull a mark far out, and the centre too.", "The shares of the highest filled and the lowest empty state are means over any states that are degenerate with them. Those within 0.3 eV can differ, since a flatter band nearby can outweigh that state.", "The rest of the states lies in shells that aren't named, such as most elements' outer s, or in no orbital, as between the atoms. Most metals' empty p shells aren't projected on, so their neighbours' counts and shares take in part of that weight.", "The empty d shell of Sr is projected on for the shares, and not for the counts.", "The d shells of Sr and La are wide enough to take in part of the neighbours' states, so their weight in the filled states can be too high.", "The f shell of La is empty in the free atom, so its count is mixed in from other states, and its weight in the filled states depends much on the projection.", "The remaining notes are on the crystal's structure and ground state.", "r²SCAN can choose the wrong magnetic order, or give one to a crystal that really has none."], "caution": "The crystal's structure or ground state is in some doubt; see the notes after the results.", "structure": {"cell": {"a": 23.091, "b": 5.568, "c": 5.45}, "sites": [["Sr", "8c", 0.1532, 0.0179, 0], ["La", "4a", 0, 0, 0.0038], ["Cu", "8c", 0.078, 0.5012, 0.0041], ["Ga", "4b", 0.25, 0.5707, 0.9656], ["O", "4b", 0.25, 0.6263, 0.6219], ["O", "8c", 0.0679, 0.2481, 0.2528], ["O", "8c", 0.071, 0.7502, 0.7547], ["O", "8c", 0.1777, 0.0481, 0.5291]], "relaxed_in": "r²SCAN", "starting_structure": "a calculated one from the Materials Project"}, "values": {"filled_shells": {"La 5d": {"electrons_per_atom": 1.2, "centre_eV": -3.46, "lower_mark_eV": -5.5, "upper_mark_eV": -1.5}, "La 4f": {"electrons_per_atom": 0.3, "centre_eV": -2.22, "lower_mark_eV": -4.7, "upper_mark_eV": -0.9}, "Cu 3d": {"electrons_per_atom": 9.2, "centre_eV": -2.57, "lower_mark_eV": -4.8, "upper_mark_eV": -0.9}, "Ga 4s": {"electrons_per_atom": 0.5, "centre_eV": -5.9, "lower_mark_eV": -7.8, "upper_mark_eV": -3.9}, "Ga 4p": {"electrons_per_atom": 0.8, "centre_eV": -3.54, "lower_mark_eV": -4.8, "upper_mark_eV": -1.9}, "O 2p": {"electrons_per_atom": 5.1, "centre_eV": -2.75, "lower_mark_eV": -5.2, "upper_mark_eV": -1.1}}, "shares_within_0.3_eV_of_the_valence_band_top_percent": {"O 2p": 55, "Cu 3d": 39, "La 5d": 1, "La 4f": 1, "the rest": 5}, "shares_within_0.3_eV_of_the_conduction_band_bottom_percent": {"Cu 3d": 63, "O 2p": 22, "La 5d": 1, "La 4f": 1, "the rest": 13}, "shares_of_the_highest_filled_state_percent": {"O 2p": 59, "Cu 3d": 36, "La 4f": 1, "La 5d": 1, "the rest": 4}, "shares_of_the_lowest_empty_state_percent": {"Cu 3d": 67, "O 2p": 16, "La 5d": 1, "La 4f": 1, "the rest": 15}}, "ground_state": {"method": "r²SCAN", "program": "our DFT code", "energy_above_hull_meV_per_atom": 0, "magnetic_order": "antiferromagnetic"}, "notes_on_the_results": {"notes": ["The remaining notes are on the crystal's structure and ground state.", "Without a U, the gap in r²SCAN of a compound with moments on an open d shell can be several times too narrow."]}, "run_times": {"this_property": ["Our DFT code, r²SCAN single point with density of states, 2 runs (26 atoms, 6×6×6 k-mesh, 11×11×11 k-mesh for the density of states, spin-polarised): 9.1 to 12 min each on 16 vCPUs (AMD EPYC).", "Of these, the runs added for the analysis of the shells (methods run: r²SCAN) used 3.1 vCPU-hours.", "Of these, the runs added for the analysis of the band edges (methods run: r²SCAN) used 2.4 vCPU-hours.", "A calculation may also rest on runs that weren't added for it."]}}